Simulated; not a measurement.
{"formula": "PbUSn2S6", "space_group": "R3", "property": "relaxed structure and formation energy", "method": {"name": "r²SCAN+rVV10", "program": "dft", "known_error": "On compounds of Pa to Cm in our tests, with or without rVV10, it missed over 50 measured formation enthalpies by 0.07 to 0.08 eV per atom and 147 volumes by 2.2% on average. Its competing phases and elements may have used any of our builds. Put on one zero, their energies agreed within 0.13 meV per atom in nine of ten, but about one magnetic run in fifty ended in another state."}, "notes": ["A learned potential took the relaxation's first steps, and DFT finished it. No distortion of lower symmetry was looked for, except any that an order of spins or orbitals brings, so the crystal may be unstable against one.", "The values with spin–orbit coupling rest on a further run, with no atom moved. All the others leave it out. With Pa to Cm we haven't tested the coupling's effect on the formation energy against measurement, and it can differ much between functionals and between programs.", "The hull is built from a list of measured and predicted phases of these elements, in the same method. Most of those were relaxed by a learned potential and then loosely by DFT, which in a few left the potential's cell as it was.", "In our tests the cohesive energies of Th to Cm missed by up to 1 eV per atom.", "Without spin–orbit coupling, which lowers free atoms of Tl, Pb, Bi and Po, the cohesive energy is too high.", "A label such as Sn1 counts that element's sites, in the structure's order.", "Our list of phases has no other structure of this formula, so none was compared.", "Uranium has no stable isotope, so this crystal is radioactive.", "Its two gaps alone don't show whether spin–orbit coupling has inverted the bands.", "Without spin–orbit coupling, the gap in r²SCAN+rVV10 of a compound of Pb, Bi or Po can be far wider than the real one, as it is in PbTe and Bi₂Te₃.", "With spin–orbit coupling a gap in r²SCAN+rVV10 is usually too narrow, unless the bands are inverted, so it needn't be nearer the real one than the gap without."], "caution": "Some of these results are doubtful; see the notes after them.", "values": {"formation_energy_eV_per_atom": -0.791, "energy_above_hull_meV_per_atom": 153, "cohesive_energy_eV_per_atom": 4.24, "band_gap_eV": 0.55, "gap_is_direct": false, "least_direct_gap_eV": 0.61, "density_g_per_cm3": 5.51, "volume_Å3_per_atom": 26.36, "magnetic_order": "none", "formation_energy_with_spin_orbit_eV_per_atom": -0.778, "band_gap_with_spin_orbit_eV": 0.36, "least_direct_gap_with_spin_orbit_eV": 0.5, "dimensions_of_bonding": 3, "is_polar": true, "nearest_neighbours_Å": {"U–S": 2.55, "Sn–S": 2.76, "Pb–S": 2.87}, "neighbours": {"Pb": "6 S (3 at 2.87 and 3 at 2.99 Å) [PbS₆ octahedron, angles 81 to 105°]", "U": "6 S (3 at 2.55 and 3 at 2.60 Å) [US₆ octahedron, angles 84 to 97°]", "Sn1": "6 S (3 at 2.84 and 3 at 2.90 Å) [SnS₆ octahedron, angles 76 to 106°]", "Sn2": "6 S (3 at 2.76 and 3 at 2.83 Å) [SnS₆ octahedron, angles 76 to 102°]", "S1": "1 U at 2.55 Å, 2 Sn at 2.83 and 2.90 Å and 1 Pb at 2.99 Å", "S2": "1 U at 2.60 Å, 2 Sn at 2.76 and 2.84 Å and 1 Pb at 2.87 Å"}, "shortest_distances_of_other_pairs_Å": {"U–Sn": 3.67, "Pb–Sn": 3.71}, "lowest_mixture_of_other_formulas": [{"formula": "PbU2S5", "space_group": "P2_1/c", "share_of_atoms": 0.4, "formation_energy_eV_per_atom": -1.529, "structure_is_from": "the Materials Project"}, {"formula": "PbSnS3", "space_group": "Pnma", "share_of_atoms": 0.25, "formation_energy_eV_per_atom": -0.599, "structure_is_from": "the Materials Project"}, {"formula": "Sn2S3", "space_group": "Pnma", "share_of_atoms": 0.25, "formation_energy_eV_per_atom": -0.523, "structure_is_from": "the Materials Project"}, {"formula": "SnS", "space_group": "Pnma", "share_of_atoms": 0.1, "formation_energy_eV_per_atom": -0.522, "structure_is_from": "the Materials Project"}], "energy_above_that_mixture_meV_per_atom": 153}, "structure": {"cell": {"a": 7.084, "c": 18.195}, "sites": [["Pb", "3a", 0, 0, 0], ["U", "3a", 0, 0, 0.4869], ["Sn", "3a", 0, 0, 0.2854], ["Sn", "3a", 0, 0, 0.7961], ["S", "9b", 0.0033, 0.3793, 0.2241], ["S", "9b", 0.0155, 0.7244, 0.3958]], "relaxed_in": "r²SCAN+rVV10", "before_relaxation": {"source": "a calculated one from the Alexandria database", "space_group": "R3", "cell": {"a": 7.137, "c": 18.639}, "sites": [["Pb", "3a", 0, 0, 0], ["U", "3a", 0, 0, 0.489], ["Sn", "3a", 0, 0, 0.2912], ["Sn", "3a", 0, 0, 0.7996], ["S", "9b", 0.007, 0.3803, 0.2257], ["S", "9b", 0.0079, 0.7217, 0.4]]}}, "notes_on_the_results": {"notes": ["With a gap as narrow as this crystal's, r²SCAN+rVV10 can put the wrong valley lowest, as it does in Ge.", "Through its 6 S, Pb shares a face with 1 Sn, edges with 3 Sn, and corners with 6 U and 3 Sn. Through its 6 S, U shares a face with 1 Sn, edges with 3 Sn, and corners with 6 Pb and 3 Sn. Through its 6 S, Sn1 shares a face with 1 U, edges with 3 Pb, and corners with 3 U and 6 Sn (Sn–S–Sn 121 to 137°). Through its 6 S, Sn2 shares a face with 1 Pb, edges with 3 U, and corners with 3 Pb and 6 Sn (Sn–S–Sn 121 to 137°).", "The formation energy is relative to fcc Pb, α-U, grey Sn and orthorhombic S₈.", "No moments survive from a start with parallel spins.", "The band gap is indirect, from the zone-boundary point k = (0, 0, 1.5) to a point near k = (0.58, −0.56, 0.56). The least direct gap lies at the zone-boundary point k = (0, 0, 1.5). Here k is in the reciprocal axes of the conventional cell."]}, "run_times": {"relaxation_and_ground_state": ["The learned potential PET-OMat, first guess at the structure, which DFT may not use (10 atoms): 9 s on 4 vCPUs (AMD EPYC).", "r²SCAN+rVV10 single point, 3 runs (10 atoms): from 16 s (4×4×4 k-mesh) to 32 s (200 k-points) on 4 vCPUs (Intel Xeon), summing to 70 s.", "r²SCAN+rVV10 relaxation, 2 runs (10 atoms): 36 s (162 k-points, 2 steps) and 2.6 min (4×4×4 k-mesh, 9 steps) on 16 vCPUs (Intel Xeon).", "r²SCAN+rVV10 single point with band energies, 2 runs (10 atoms, 98 k-points): 8 s (bands at 89 k-points) and 12 s (bands at 42 k-points) on 16 vCPUs.", "r²SCAN+rVV10+SOC single point with band energies, 2 runs (10 atoms, 4×4×4 k-mesh): 21 s (with a search for the band edges over many further k-points) and 23 s (bands at 11 k-points) on 16 vCPUs (Intel Xeon).", "Together these used 73 vCPU-minutes."]}}